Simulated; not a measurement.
{"formula": "Cu8SiSe6", "space_group": "Pmn2_1", "property": "orbital make-up of the electronic states", "method": {"name": "r²SCAN, with Löwdin's projections of the states", "program": "our DFT code", "known_error": "In our tests on 61 crystals, our DFT code and VASP agreed within 0.05 eV on a centre and 1 point on a share nine times in ten, but another choice of orbitals often changes a share by 10 to 60% of itself, and typically moves a centre by 0.1 eV, or by 0.3 for an early metal's d and 0.7 for a metal's p."}, "notes": ["Our DFT code projects the states on free atoms' orbitals, made orthogonal by Löwdin's method, and our own script averages over energy, so counts and shares are approximate.", "A shell's centre is the mean energy of the middle 80% of its filled states, over all its element's atoms, and its marks are the means around their 10% and 90% points. Its count includes its share of the bonds, so a formally empty shell has one too.", "Energies are from the valence-band top, and states are counted down to −12 eV, or −17 for Si 3p and Se 4p. A shell may have gaps between its marks, so its centre is a mean and needn't be a level. Weight in a distant band can pull a mark far out, and the centre too.", "The shares of the highest filled and the lowest empty state are means over any states that are degenerate with them. Those within 0.3 eV can differ, since a flatter band nearby can outweigh that state.", "These states are calculated without spin–orbit coupling, which would split Se 4p.", "The remaining notes are on the crystal's structure and ground state.", "r²SCAN puts Cu's and Ag's filled d levels too high, so such a compound's gap is typically 0.6 to 1.1 eV too narrow, and can close."], "caution": "Some of these results are doubtful; see the notes after them.", "structure": {"cell": {"a": 7.23, "b": 7.201, "c": 10.213}, "sites": [["Cu", "2a", 0, 0.0866, 0], ["Cu", "2a", 0, 0.2516, 0.442], ["Cu", "4b", 0.2176, 0.601, 0.8134], ["Cu", "4b", 0.1886, 0.6492, 0.1274], ["Cu", "4b", 0.1868, 0.0032, 0.2069], ["Si", "2a", 0, 0.7547, 0.4762], ["Se", "2a", 0, 0.2838, 0.207], ["Se", "2a", 0, 0.5035, 0.6096], ["Se", "2a", 0, 0.7589, 0.9555], ["Se", "2a", 0, 1.0077, 0.6029], ["Se", "4b", 0.2396, 0.2519, 0.8557]], "relaxed_in": "r²SCAN", "starting_structure": "a measured one from the Crystallography Open Database"}, "values": {"filled_shells": {"Cu 3d": {"electrons_per_atom": 9.8, "centre_eV": -2.23, "lower_mark_eV": -3.6, "upper_mark_eV": -1.2}, "Si 3p": {"electrons_per_atom": 2.3, "centre_eV": null, "lower_mark_eV": null, "upper_mark_eV": -2.4}, "Se 4p": {"electrons_per_atom": 4.8, "centre_eV": -4.24, "lower_mark_eV": -6.6, "upper_mark_eV": -0.9}}, "shares_within_0.3_eV_of_the_valence_band_top_percent": {"Cu 3d": 52, "Se 4p": 44, "the rest": 4}, "shares_within_0.3_eV_of_the_conduction_band_bottom_percent": {"Se 4p": 21, "Cu 3d": 20, "the rest": 59}, "shares_of_the_highest_filled_state_percent": {"Se 4p": 48, "Cu 3d": 46, "Si 3p": 1, "the rest": 5}, "shares_of_the_lowest_empty_state_percent": {"Cu 3d": 21, "Se 4p": 12, "the rest": 67}}, "ground_state": {"method": "r²SCAN", "program": "our DFT code", "energy_above_hull_meV_per_atom": 74, "magnetic_order": "none"}, "notes_on_the_results": {"notes": ["Part of Si 3p lies far down, among the s bands, which pull its lower mark down to −14.4 eV, and can pull its centre too, which comes out at −7.28 eV, so neither is given as a value.", "The rest of the states lies in shells that aren't named, such as most elements' outer s, or in no orbital, as between the atoms. At the conduction-band bottom it is so large that the named shells are a poor description. Most metals' empty p shells aren't projected on, so their neighbours' counts and shares take in part of that weight."]}, "run_times": {"this_property": ["Our DFT code, r²SCAN single point with density of states (30 atoms, 48 k-points, 384-point k-mesh for the density of states): 4.7 min on 16 vCPUs (AMD EPYC)."]}}